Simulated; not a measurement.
{"formula": "MgCu2Zn", "space_group": "Fm-3m", "property": "orbital make-up of the electronic states", "method": {"name": "r²SCAN, with Löwdin's projections of the states", "program": "our DFT code", "known_error": "In our tests on 61 crystals, our DFT code and VASP agreed within 0.05 eV on a centre and 1 point on a share nine times in ten, but another choice of orbitals often changes a share by 10 to 60% of itself, and typically moves a centre by 0.1 eV, or by 0.3 for an early metal's d and 0.7 for a metal's p."}, "notes": ["Our DFT code projects the states on free atoms' orbitals, made orthogonal by Löwdin's method, and our own script averages over energy, so counts and shares are approximate.", "A shell's centre is the mean energy of the middle 80% of its filled states, over all its element's atoms, and its marks are the means around their 10% and 90% points. Its count includes its share of the bonds, so a formally empty shell has one too.", "In our tests against measurement (in arXiv:1505.05245 and arXiv:2007.11150), r²SCAN put the d states of Zn and Cd 1.6 to 3.2 eV too high.", "Energies are from the Fermi level, and states are counted down to −12 eV, or −17 for Zn 3d. A shell may have gaps between its marks, so its centre is a mean and needn't be a level. Weight in a distant band can pull a mark far out, and the centre too.", "Densities of states are of both spins, and are converged to about 5%, except beside narrow peaks and in dips. Those at the Fermi level are averaged over about 0.1 eV, so beside a steep edge they take in its tail."], "caution": "Some of these results are doubtful; see the notes after them.", "values": {"filled_shells": {"Cu 3d": {"electrons_per_atom": 9.8, "centre_eV": -3.29, "lower_mark_eV": -4.1, "upper_mark_eV": -2.6}, "Zn 3d": {"electrons_per_atom": 10.0, "centre_eV": -7.5, "lower_mark_eV": -7.6, "upper_mark_eV": -7.2}}, "states_at_the_fermi_level_per_eV_per_atom": 0.26, "mean_states_per_eV_per_atom_in_ranges_from_the_fermi_level": {"−1.5 to 0 eV": 0.31, "−0.3 to 0 eV": 0.27, "0 to 0.3 eV": 0.25, "0 to 1.5 eV": 0.21}, "shares_at_the_fermi_level_percent": {"Cu 3d": 12, "Zn 3d": 1, "the rest": 87}, "states_at_the_fermi_level_per_eV_per_atom_of_its_element": {"Cu 3d": 0.062, "Zn 3d": 0.006}}, "structure": {"cell": {"a": 6.004}, "sites": [["Mg", "4a", 0, 0, 0], ["Cu", "8c", 0.25, 0.25, 0.25], ["Zn", "4b", 0.5, 0.5, 0.5]], "relaxed_in": "r²SCAN", "starting_structure": "a calculated one from the Alexandria database"}, "ground_state": {"method": "r²SCAN", "program": "our DFT code", "energy_above_hull_meV_per_atom": 69, "magnetic_order": "none"}, "notes_on_the_results": {"notes": ["Within 1.5 eV of the Fermi level the density of states, per eV and atom and averaged over about 0.1 eV, is highest (0.39) at the lower end of that range. Within 1.5 eV of the Fermi level it is lowest (0.18) at +1.20 eV.", "The rest of the states lies in shells that aren't named, such as most elements' outer s, or in no orbital, as between the atoms. At the Fermi level it is so large that the named shells are a poor description. Most metals' empty p shells aren't projected on, so their neighbours' counts and shares take in part of that weight.", "The remaining notes are on the crystal's structure and ground state.", "The crystal's relaxation moved far from the starting structure.", "The crystal's relaxation began in space group Pmmn with 8 atoms in the primitive cell, and ended within 0.03 Å of the higher symmetry of space group Fm-3m."]}, "run_times": {"this_property": ["Our DFT code, r²SCAN single point with density of states (4 atoms, 12×12×12 k-mesh, 22×22×22 k-mesh for the density of states): 51 s on 4 vCPUs (Intel Xeon)."]}}